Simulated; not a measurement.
{"formula": "ErPdSn", "space_group": "P-62m", "property": "electric field gradients and quadrupole couplings", "method": {"name": "r²SCAN", "program": "our DFT code", "known_error": "In our tests on 74 crystals, 83 quadrupole couplings of various elements lay typically 10% from the measured ones, and within 25% four times in five, though small ones can be far off."}, "notes": ["The gradients are for atoms at rest. Vzz is the tensor's principal value of largest size. A coupling is the size of eQVzz/h, for the isotope's tabulated quadrupole moment Q (Stone, IAEA, INDC(NDS)-0833, 2021). A site's number counts its element's sites in the structure's order.", "Spin–orbit coupling is left out, which can move the gradients at and beside Sn. In our tests it moved some heavy elements' by next to nothing, and Bi's in Bi₂Se₃ by over half.", "In our tests on five metals of lanthanides with 4f in the core, each relaxed in both codes, our DFT code's and VASP's gradients at atoms other than the lanthanide and Pt differed by up to a quarter, and small ones and their asymmetries by more.", "Any hyperfine field from the 4f moments of Er is left out.", "The remaining notes are on the crystal's structure and ground state.", "Er is calculated as trivalent, with its 4f electrons held in the core, so their moment and levels are left out. Its PAW file is pslibrary's, regenerated with an added f projector that was set by agreement with VASP.", "The ground state's values with spin–orbit coupling are our DFT code's without it, plus the changes that VASP finds in r²SCAN, since our DFT code can't add it with our PAW files that hold 4f electrons in the core."], "caution": "Some of these results are doubtful; see the notes after them.", "values": {"sites": {"Er": {"Vzz_1e21_V_per_m2": null}, "Pd1": {"Vzz_1e21_V_per_m2": 1.24, "asymmetry": 0.0, "Vzz_axis": "along c", "isotope": "105Pd", "quadrupole_coupling_size_MHz": 19.7, "highest_NQR_line_MHz": 5.92}, "Pd2": {"Vzz_1e21_V_per_m2": 10.7, "asymmetry": 0.0, "Vzz_axis": "along c", "isotope": "105Pd", "quadrupole_coupling_size_MHz": 170, "highest_NQR_line_MHz": 51.0}, "Sn": {"Vzz_1e21_V_per_m2": 9.03, "asymmetry": 0.62}}}, "structure": {"cell": {"a": 7.45, "c": 3.966}, "sites": [["Er", "3f", 0.4067, 0, 0], ["Pd", "1a", 0, 0, 0], ["Pd", "2d", "1/3", "2/3", 0.5], ["Sn", "3g", 0.7411, 0, 0.5]], "relaxed_in": "r²SCAN", "starting_structure": "a calculated one from the Materials Project"}, "ground_state": {"method": "r²SCAN", "program": "our DFT code", "energy_above_hull_meV_per_atom": 0, "magnetic_order_without_4f_moments": "none"}, "notes_on_the_results": {"notes": ["In 10²¹ V/m², Vzz comes out as −4.91 (asymmetry 0.98) at Er. That isn't given as a value, since the 4f electrons are frozen as a round shell, which leaves out their own gradient.", "By Löwdin's projections, Pd1's d orbitals hold 9.26 electrons, and dxy + dx²−y² − (dxz + dyz)/2 − dz² is +0.06, with z along the axis of Vzz; Pd2's d orbitals hold 9.30 electrons, and dxy + dx²−y² − (dxz + dyz)/2 − dz² is 0.00, with z along the axis of Vzz. These counts move charge from anions to cations, so they compare only between sites with like neighbours, and to about 0.03 electron. A positive imbalance makes Vzz more positive, but uneven p orbitals, which aren't counted, often outweigh it.", "The gradient at Pd1 and Pd2 is what is left of large parts that cancel. In our repeats of gradients over 0.3 × 10²¹ V/m² that passed our other checks, our DFT code's and VASP's sizes differed by over a quarter at 3 of 36 sites of Pd and 12 of 55 of Pt.", "At Sn, a coarser mesh of k-points may change the gradient by up to a quarter, or by 0.04 × 10²¹ V/m² where it is small.", "Where the asymmetry is near 1, Vzz's sign and axis say little."]}, "run_times": {"this_property": ["Our DFT code, r²SCAN single point with electric field gradients (9 atoms, 2,541 k-points): 24 s on 16 vCPUs (AMD EPYC).", "Our DFT code, r²SCAN single point with electric field gradients (9 atoms, 1,296 k-points): 47 s on 4 vCPUs (AMD EPYC).", "Our DFT code, r²SCAN single point (9 atoms, 637 k-points): 46 s on 4 vCPUs (AMD EPYC).", "Together these used 13 vCPU-minutes."]}}